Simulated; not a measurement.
{"formula": "C7H3NO4Zn", "space_group": "Pna2_1", "property": "band gap", "method": {"name": "HSE06, without phonons or spin–orbit coupling, but for the values that name the coupling", "program": "dft", "known_error": "In our tests on crystals other than halides to which it gave 4 to 6 eV, HSE06 missed 14 measured band gaps by 0.4 eV on average, nearly always too narrow, and 28 edges of absorption by as much, either way."}, "notes": ["HSE06's band edges were sought on its k-mesh, at points where the ground state's bands lie at or near their edges, and where its own levels pointed to a narrower gap. So a place that symmetry doesn't fix is usually taken from those bands, and is only rough.", "Coordinates of k are in the reciprocal axes of the conventional cell."], "values": {"band_gap_eV": 4.64, "gap_type": "direct", "valence_top_at": "near k = (0, 0.36, 0)", "conduction_bottom_at": "near k = (0, 0.36, 0)", "least_direct_gap_eV": 4.64, "band_gap_with_spin_orbit_eV": 4.64}, "structure": {"cell": {"a": 8.12, "b": 6.604, "c": 12.864}, "sites": [["Zn", "4a", 0.1622, 0.0614, 0], ["C", "4a", 0.0305, 0.3077, 0.4632], ["C", "4a", 0.0748, 0.3855, 0.2783], ["C", "4a", 0.0879, 0.2416, 0.357], ["C", "4a", 0.1083, 0.3309, 0.1768], ["C", "4a", 0.1478, 0.049, 0.3311], ["C", "4a", 0.1816, 0.8904, 0.4114], ["C", "4a", 0.1809, 0.008, 0.2272], ["O", "4a", 0.0971, 0.8853, 0.4925], ["O", "4a", 0.1007, 0.7692, 0.9978], ["O", "4a", 0.1029, 0.45, 0.5074], ["O", "4a", 0.2001, 0.2694, 0.8917], ["N", "4a", 0.1567, 0.1431, 0.1514], ["H", "4a", 0.0336, 0.5377, 0.2962], ["H", "4a", 0.0922, 0.437, 0.1134], ["H", "4a", 0.2264, 0.8604, 0.2038]], "relaxed_in": "r²SCAN+rVV10", "starting_structure": "a measured one from the Crystallography Open Database"}, "ground_state": {"method": "r²SCAN+rVV10", "program": "dft", "energy_above_hull_meV_per_atom": 210, "band_gap_eV": 3.35, "magnetic_order": "none"}, "notes_on_the_results": {"notes": ["The conduction bands are as low at Γ, to within 0.01 eV.", "Spin–orbit coupling doesn't change the gap in r²SCAN on this structure, and so is taken not to change HSE06's."]}, "run_times": {"this_property": ["HSE06 single point with band energies (64 atoms, 8 k-points, bands at 6 k-points): 80 s on 16 vCPUs (AMD EPYC).", "r²SCAN single point, 2 runs (64 atoms): 12 s (18 k-points) and 26 s (72 k-points) on 16 vCPUs (AMD EPYC).", "r²SCAN single point with band energies, 2 runs (64 atoms, 18 k-points): 21 s (bands at 16 k-points) and 28 s (bands at 37 k-points) on 16 vCPUs (AMD EPYC).", "r²SCAN+SOC single point with band energies (64 atoms, 18 k-points, with a search for the band edges over many further k-points): 3.2 min on 16 vCPUs (AMD EPYC).", "Together these used 97 vCPU-minutes.", "Of these, the runs added for a study of the band edges with spin–orbit coupling (methods run: r²SCAN, r²SCAN+SOC) used 75 vCPU-minutes.", "A calculation may also rest on runs that weren't added for it."]}}